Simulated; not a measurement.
{"formula": "VFeRh2", "space_group": "I4/mmm", "property": "Bader charges", "method": {"name": "r²SCAN, with Bader's analysis of the density", "program": "our DFT code", "known_error": "In our tests on over 100 crystals, our DFT code's and VASP's mean charges of an element differed by 0.01 e in the median, and by about 0.3 e at most, in perchlorates, where our DFT code's match a calculation with all the electrons."}, "notes": ["A Bader charge is not an oxidation state: in a salt it's usually smaller, and in an alloy it also counts how the atoms share the space.", "Our own script averages the atoms' charges, and gives any maximum of the density on a bond between two like atoms of a non-metal or metalloid to those atoms.", "Electrons between the atoms, as in an electride, count as an atom's unless the density has a maximum there.", "The remaining notes are on the crystal's structure and ground state.", "r²SCAN puts the magnetic metals Cr, Fe and Co too low in energy beside many of their compounds, so one that has been made can seem unstable, most of all where that element is among its competing phases.", "r²SCAN can give a metal moments that are too large, or that the real one lacks, and can choose the wrong order."], "values": {"mean_charges_e": {"V": 1.19, "Fe": 0.44, "Rh": -0.82}, "mean_basin_volumes_Å3": {"V": 9.4, "Fe": 10.8, "Rh": 16.4}}, "structure": {"cell": {"a": 3.881, "c": 7.046}, "sites": [["V", "2a", 0, 0, 0], ["Fe", "2b", 0, 0, 0.5], ["Rh", "4d", 0, 0.5, 0.25]], "relaxed_in": "r²SCAN", "starting_structure": "a calculated one from the Alexandria database"}, "ground_state": {"method": "r²SCAN", "program": "our DFT code", "energy_above_hull_meV_per_atom": 21, "magnetic_order": "antiferromagnetic"}, "run_times": {"this_property": ["Our DFT code, r²SCAN single point with Bader charges (8 atoms, 1,944 k-points, spin-polarised): 40 s on 16 vCPUs (Intel Xeon)."]}}